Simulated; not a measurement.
{"formula": "Ba4CaB3N6", "space_group": "Im-3m", "property": "relaxed structure and formation energy", "method": {"name": "r²SCAN", "program": "dft", "known_error": "On compounds other than oxides and halides in our tests, it missed measured formation enthalpies by 0.06 eV per atom and volumes by 1.6% on average. Its competing phases and elements may have used one too. Put on one zero, their energies agreed within 0.13 meV per atom in nine of ten, but about one magnetic run in fifty ended in another state."}, "notes": ["A learned potential took the relaxation's first steps, and DFT finished it. No distortion of lower symmetry was looked for, except any that an order of spins or orbitals brings, so the crystal may be unstable against one.", "The hull is built from a list of measured and predicted phases of these elements, in the same method. Most of those were relaxed by a learned potential and then loosely by DFT, which in a few left the potential's cell as it was.", "The states at the Fermi level are averaged over about 0.1 eV.", "The formation energy is relative to bcc Ba, fcc Ca, α-rhombohedral B and N₂ molecules.", "Our list of phases has no other structure of this formula, so none was compared."], "values": {"formation_energy_eV_per_atom": -1.161, "energy_above_hull_meV_per_atom": 49, "cohesive_energy_eV_per_atom": 5.27, "band_gap_eV": 0.0, "states_at_fermi_level_per_eV_per_atom": 0.71, "unenhanced_sommerfeld_coefficient_mJ_per_K2_per_mol_of_atoms": 1.68, "density_g_per_cm3": 4.76, "volume_Å3_per_atom": 17.6, "magnetic_order": "none", "dimensions_of_bonding": 3, "is_polar": false, "nearest_neighbours_Å": {"B–N": 1.36, "Ca–N": 2.59, "Ba–N": 2.86}, "neighbours": {"Ba": "6 N at 2.86 Å [BaN₆ octahedron, angles 80 to 100°]", "Ca": "6 N at 2.59 Å [CaN₆ octahedron]", "B": "2 N at 1.36 Å (180° apart)", "N": "1 B at 1.36 Å, 1 Ca at 2.59 Å and 4 Ba at 2.86 Å"}, "shortest_distances_of_other_pairs_Å": {"Ba–Ca": 3.42, "Ba–Ba": 3.95}, "lowest_mixture_of_other_formulas": [{"formula": "Ba3B2N4", "space_group": "P2_12_12_1", "share_of_atoms": 0.75, "formation_energy_eV_per_atom": -1.225, "structure_is_from": "the Materials Project"}, {"formula": "Ca3B2N4", "space_group": "Cmce", "share_of_atoms": 0.214, "formation_energy_eV_per_atom": -1.361, "structure_is_from": "the Materials Project"}, {"formula": "Ba", "share_of_atoms": 0.036}], "energy_above_that_mixture_meV_per_atom": 49}, "structure": {"cell": {"a": 7.899}, "sites": [["Ba", "8c", 0.25, 0.25, 0.25], ["Ca", "2a", 0, 0, 0], ["B", "6b", 0, 0.5, 0.5], ["N", "12e", 0.3281, 0, 0]], "relaxed_in": "r²SCAN", "before_relaxation": {"source": "a guess, made by putting other elements into another crystal's structure, and relaxing or resizing it with learned potentials", "space_group": "Im-3m", "cell": {"a": 7.899}, "sites": [["Ba", "8c", 0.25, 0.25, 0.25], ["Ca", "2a", 0, 0, 0], ["B", "6b", 0, 0.5, 0.5], ["N", "12e", 0.3277, 0, 0]]}}, "notes_on_the_results": {"notes": ["Through its 6 N, Ba shares faces with 2 Ca, edges with 6 Ba, and corners with 6 Ba (Ba–N–Ba 155°). Through its 6 N, Ca shares faces with 8 Ba. That count leaves out B.", "The relaxed crystal is itself among the listed phases, one built by analogy with a form of NaBa₄B₃N₆.", "No moments survive from a start with parallel spins.", "Its Fermi level lies about 0.3 eV above a gap of about 2.9 eV, with 1 electron between them for every 14 atoms."]}, "run_times": {"relaxation_and_ground_state": ["The learned potential PET-MAD, first guess at the structure, which DFT may not use (14 atoms): 8 s on 4 vCPUs (Intel Xeon).", "r²SCAN single point, 4 runs (14 atoms): from 6 s (5×5×5 k-mesh, light settings) to 14 s (8×8×8 k-mesh) on 4 vCPUs (AMD EPYC), summing to 43 s.", "r²SCAN relaxation (14 atoms, 6×6×6 k-mesh, 4 steps): 5 s on 16 vCPUs (Intel Xeon).", "r²SCAN single point with band energies (14 atoms, 6×6×6 k-mesh, bands at 50 k-points): 21 s on 4 vCPUs (AMD EPYC).", "Together these used 6.1 vCPU-minutes."]}}